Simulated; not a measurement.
{"formula": "In12Ga3Sn", "space_group": "Pmmm", "property": "plasma frequency and Fermi velocity", "method": {"name": "r²SCAN", "program": "The DFT code and BoltzTraP2 26.3.1", "known_error": "In our tests on 28 metals, its plasma frequencies missed the measured ones by 13% in the median and were mostly too high, most of all in the magnets Fe and FeSn, at 1.7 and 2.6 times the measured."}, "notes": ["BoltzTraP2 interpolated the bands from 12200 irreducible k-points. The sums over the Fermi surface are at 300 K, without spin–orbit coupling. The plasma frequency is Drude's, unscreened. All electrons are taken to have one mean free path λ, which isn't calculated. Correlations that make electrons heavier are left out.", "The remaining notes are on the crystal's structure and ground state.", "r²SCAN puts grey tin, the reference for Sn, about 0.1 eV per atom too far below white tin, the metal (against the real difference in Mehl et al., arXiv:2010.07168). So a metal's formation energy can be about 0.1 eV too high for each Sn atom, as our fit to measured intermetallics also finds, with a wide scatter. That changes its energy above the hull only where elemental Sn is a competing phase."], "structure": {"cell": {"a": 4.446, "b": 5.038, "c": 17.777}, "sites": [["In", "1a", 0, 0, 0], ["In", "1c", 0, 0, 0.5], ["In", "2q", 0, 0, 0.2469], ["In", "2r", 0, 0.5, 0.1219], ["In", "2r", 0, 0.5, 0.3645], ["In", "2s", 0.5, 0, 0.1235], ["In", "2s", 0.5, 0, 0.371], ["Ga", "1f", 0.5, 0.5, 0], ["Ga", "2t", 0.5, 0.5, 0.2425], ["Sn", "1h", 0.5, 0.5, 0.5]], "relaxed_in": "r²SCAN", "starting_structure": "a calculated one from the Alexandria database"}, "values": {"plasma_frequency_eV": 8.8, "rms_fermi_velocity_1e5_m_per_s": 13.4, "resistivity_times_mean_free_path_1e-16_ohm_m2": 8.98, "lowest_plasma_frequency_eV": 8.7, "highest_plasma_frequency_eV": 8.96, "resistivity_times_mean_free_path_along_best_axis_1e-16_ohm_m2": 8.74, "resistivity_times_mean_free_path_along_worst_axis_1e-16_ohm_m2": 9.49}, "ground_state": {"method": "r²SCAN", "program": "dft", "energy_above_hull_meV_per_atom": 75, "magnetic_order": "none"}, "notes_on_the_results": {"notes": ["The plasma frequency is 8.96 eV along a, 8.75 along b and 8.70 along c, with a root mean square of 8.80. On their own k-mesh, these sums have 0.41 states per eV and atom at the Fermi level.", "The resistivity times λ is 8.74 × 10⁻¹⁶ Ω m² along a, 8.75 along b and 9.49 along c, with a harmonic mean of 8.98."]}, "run_times": {"this_property": ["r²SCAN single point with band energies, 26 runs (16 atoms, 140 k-points): from 9 s (bands at 48 k-points) to 2.8 min (bands at 1,114 k-points) on 16 vCPUs, summing to 30 min.", "BoltzTraP2, band interpolation and Boltzmann transport, 5 runs (16 atoms): from 13 s (12 bands, 48 irreducible k-points) to 42 s (16 bands, 1,672 irreducible k-points) on 4 vCPUs (Intel Xeon), summing to 2.3 min.", "BoltzTraP2, band interpolation and Boltzmann transport, 2 runs (16 atoms, 16 bands): 92 s (4,455 irreducible k-points) and 8.7 min (12,200 irreducible k-points) on 32 vCPUs (AMD EPYC).", "Together these used 14 vCPU-hours."]}}